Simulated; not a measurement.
{"formula": "RbNaFeBr4", "space_group": "P2_1", "property": "effective masses", "method": {"name": "r²SCAN+U+rVV10 without spin–orbit coupling or phonons, as the bare bands' conductivity masses, averaged over each edge's carriers at 300 K", "program": "The DFT code and BoltzTraP2 26.3.1"}, "notes": ["A carrier's mass is the harmonic mean over directions.", "The distance to the next band is the least at one k-point, among the states within 0.1 eV of the edge.", "The moments are held in their order, which a real crystal may have lost at 300 K. Another order, even of nearly the same energy, can halve or double a heavy mass.", "Values are capped at 50 mₑ. A heavier mass is only rough, and the interpolation's noise can make it far too light.", "These masses can depend strongly on the U, and with the same U two codes differed by a quarter in one of our tests. Real carriers in such a crystal may hop as small polarons, which are left out.", "Coordinates of k are in the reciprocal axes of the conventional cell.", "The remaining notes are on the crystal's structure and ground state.", "In our tests on five chlorides and bromides, the gap in r²SCAN with a U was up to 1.5 eV too narrow.", "r²SCAN+U+rVV10 can choose the wrong magnetic order, or give one to a crystal that really has none.", "With a U, an order of the d orbitals can distort a crystal far more than it really does."], "caution": "Some of these results are doubtful; see the notes after them.", "structure": {"cell": {"a": 6.988, "b": 7.335, "c": 8.979, "beta": 107.52}, "sites": [["Rb", "2a", 0.2438, 0, 0.062], ["Na", "2a", 0.2297, 0.9909, 0.5595], ["Fe", "2a", 0.2236, 0.52, 0.3279], ["Br", "2a", 0.005, 0.7587, 0.7237], ["Br", "2a", 0.0332, 0.2669, 0.7225], ["Br", "2a", 0.3994, 0.5251, 0.128], ["Br", "2a", 0.4565, 0.6089, 0.5785]], "relaxed_in": "r²SCAN+U+rVV10 (U = 2.5 eV on Fe)", "starting_structure": "a calculated one from the Alexandria database"}, "values": {"electron_mass_mₑ": "over 50", "electron_masses_by_direction_mₑ": {"along b": "over 50", "along a": "over 50", "normal to the ab plane": "over 50"}, "electron_density_of_states_mass_mₑ": 23, "effective_density_of_conduction_states_at_300_K_per_cm3": 2.8e+21, "conduction_bottom_at": "near k = (0.21, 0.21, −0.27)", "distance_to_the_next_conduction_band_of_its_spin_eV": 0.16, "hole_mass_mₑ": 11, "hole_masses_by_direction_mₑ": {"along a": 5.6, "along b": 9.8, "normal to the ab plane": "over 50"}, "hole_density_of_states_mass_mₑ": 8.6, "effective_density_of_valence_states_at_300_K_per_cm3": 6.3e+20, "valence_top_at": "zone-boundary point k = (0.5, 0.5, −0.5)", "distance_to_the_next_valence_band_of_its_spin_eV": 0.38}, "ground_state": {"method": "r²SCAN+U+rVV10", "program": "dft", "energy_above_hull_meV_per_atom": 50, "magnetic_order": "antiferromagnetic"}, "notes_on_the_results": {"notes": ["Electrons, whose edge lies at a point near k = (0.21, 0.21, −0.27): 150 mₑ along b, 240 along a and 500 normal to the ab plane, with a harmonic mean of 230. Their density-of-states mass, with all bands and valleys, is 23.0 mₑ. At the edge's own wavevector, the next band of its spin lies 0.21 eV higher. Among the states within 0.1 eV of the edge, that vertical distance falls to about 0.16 eV.", "Holes, whose edge lies at the zone-boundary point k = (0.5, 0.5, −0.5): 5.64 mₑ along a, 9.78 along b and 190 normal to the ab plane, with a harmonic mean of 10.5. Their density-of-states mass, with all bands and valleys, is 8.61 mₑ. At the edge's own wavevector, the next band of its spin lies 0.93 eV lower. Among the states within 0.1 eV of the edge, that vertical distance falls to about 0.38 eV.", "HSE06 puts the conduction bottom at Γ, so the electrons' masses may differ from these.", "The remaining notes are on the crystal's structure and ground state.", "The crystal's relaxation moved far from the starting structure.", "The crystal's relaxation began in space group P2_1/m with 14 atoms in the primitive cell, and didn't keep that symmetry."], "on_the_method": {"known_error": "We have no test on magnets or on bands as narrow as its electrons' and holes', whose masses depend strongly on the functional and the U, and whose real carriers often hop as small polarons."}}, "run_times": {"this_property": ["r²SCAN+U+rVV10 single point with band energies, 5 runs (14 atoms, 90 k-points, spin-polarised): from 40 s (bands at 1 k-point) to 2.7 min (bands at 320 k-points) on 16 vCPUs (Intel Xeon), summing to 8.1 min.", "BoltzTraP2, band interpolation and Boltzmann transport (14 atoms, 10 bands, 270 irreducible k-points): 4 s on 4 vCPUs (AMD EPYC).", "Together these used 2.2 vCPU-hours."]}}